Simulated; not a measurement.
{"formula": "Ga3AlN4", "space_group": "P-43m", "property": "point defect", "of": {"defect": "interstitial H"}, "method": {"name": "DD-RSH-CAM supercell at one k-point, with the atoms held where r²SCAN left them after a search in PBEsol, and corrected for its size", "program": "VASP 6.6.1, with our DFT code for the band gap and the permittivities, and pydefect 0.10.1 for the correction", "known_error": "Hydrogen's levels were 0.13 eV from measured ones on average in eight semiconductors, though in wide gaps it came out deep where a shallow state is also seen."}, "notes": ["Charges from +1 to −1 were calculated, in a supercell of 72 atoms whose images lie 10.0 Å apart. There, at one mean-value k-point, away from Γ, VASP relaxed ten defect structures with PBEsol, and then, with r²SCAN, the best at each charge that the defect held. A relaxation stops, often at its first step in the second functional, once it is predicted to gain under 4 meV more in the first or 8 meV in the second, and that gain is counted. One that runs out of steps may have up to 50 meV left. The size correction (after Kumagai and Oba) uses a static permittivity of 9.4.", "Only its likeliest places were calculated, so a lower one may have been missed. Only the nearest neighbours are listed, so longer bonds may be left out.", "The remaining notes are on the crystal's structure and ground state.", "The gap in r²SCAN is typically 20 to 30% too narrow, by our tests."], "values": {"host_band_gap_eV": 4.14, "stable_charges": [1, -1], "transition_levels": [{"charges": "+1/-1", "above_valence_band_eV": 3.33, "below_conduction_band_eV": 0.81}]}, "structure": {"cell": {"a": 4.466}, "sites": [["Ga", "3c", 0, 0.5, 0.5], ["Al", "1a", 0, 0, 0], ["N", "4e", 0.2447, 0.2447, 0.2447]], "relaxed_in": "r²SCAN", "starting_structure": "a calculated one from the Open Quantum Materials Database"}, "ground_state": {"method": "r²SCAN", "program": "our DFT code", "energy_above_hull_meV_per_atom": 12, "magnetic_order": "none"}, "notes_on_the_results": {"notes": ["VASP then ran DD-RSH-CAM on three of the defect's structures and on the perfect cell, with the atoms held. Those are the states that were stable in r²SCAN or might become so, and the hybrid hasn't tested any other charge. The valence-band top is the perfect cell's highest level, moved by r²SCAN's step from its k-point to the true top, and the gap of 4.1 eV is DD-RSH-CAM's by our DFT code. DD-RSH-CAM's share of exact exchange falls from 100% at short range to 20% at long range, which is the inverse of the crystal's electronic permittivity, and is half way between at 0.3 Å.", "As the Fermi level rises through the gap, the defect's charge goes from +1 to −1. (+1/−1) lies 3.33 eV above the valence-band top and 0.81 eV below the conduction-band bottom. It takes more than one electron at once (negative U), and there the charge 0 lies 0.78 eV higher by a hydrogen-like estimate.", "Counting from the valence-band top, the study from r²SCAN's energies, in HSE06's gap of 3.6 eV, has (+1/−1) at 2.80 eV. That puts (+1/−1) 0.83 eV below HSE06's conduction-band bottom.", "At a charge of +1, it has 1 N at 1.05 Å. At a charge of −1, it has 1 Al at 1.78 Å and 3 Ga at 1.86 Å.", "The remaining notes are on the crystal's structure and ground state.", "Another structure of this formula, one from the Materials Project in space group Pm, lies 8 meV per atom below the crystal."]}, "run_times": {"this_property": ["Our DFT code, r²SCAN DFPT permittivity and Born charges with their ground state (8 atoms, 256 k-points, further k-points of its own for the field's response): 15 s on 4 vCPUs (AMD EPYC).", "Our DFT code, RPA@r²SCAN dielectric matrix at one q-point with its ground state (8 atoms, 4 k-points, 799 empty bands, 150 eV screening cutoff): 7 s on 4 vCPUs (AMD EPYC).", "Our DFT code, DD-RSH-CAM single point (8 atoms, 5×5×5 k-mesh): 12 s on 16 vCPUs (AMD EPYC).", "Our DFT code, r²SCAN single point (8 atoms, 5×5×5 k-mesh): 5 s on 4 vCPUs (AMD EPYC).", "Our DFT code, HSE06 single point (8 atoms, 5×5×5 k-mesh): 6 s on 16 vCPUs (AMD EPYC).", "Our DFT code, r²SCAN single point with band energies (8 atoms, 256 k-points, bands at 4 k-points): 6 s on 4 vCPUs (AMD EPYC).", "Our DFT code, r²SCAN DFPT Γ-point phonons, permittivity and Born charges with their ground state (8 atoms, 256 k-points, further k-points of its own for the field's response): 11 s on 16 vCPUs (AMD EPYC).", "pydefect, finite-size charge corrections, 12 runs: 2 to 3 s each on 4 vCPUs (AMD EPYC), summing to 25 s.", "Its runs, timed or not, include those on the perfect crystal, and the semilocal search for the defect's structures."]}}